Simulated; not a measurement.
{"formula": "BiCuOSe", "space_group": "P4/nmm", "property": "point defect", "of": {"defect": "N on O's site"}, "method": {"name": "DD-RSH-CAM supercell at one k-point, with the atoms held where r²SCAN left them after a search in PBEsol, and corrected for its size", "program": "VASP 6.6.1, with our DFT code for the band gap and the permittivities, and pydefect 0.10.1 for the correction", "known_error": "Four deep acceptors' levels were 0.4 to 1.2 eV deeper than measured."}, "notes": ["Charges from +1 to −1 were calculated, in a supercell of 64 atoms whose images lie 11.1 Å apart. There, at one mean-value k-point, away from Γ, VASP relaxed ten defect structures with PBEsol, and then, with r²SCAN, the best at each charge that the defect held. A relaxation stops, often at its first step in the second functional, once it is predicted to gain under 4 meV more in the first or 8 meV in the second, and that gain is counted. One that runs out of steps may have up to 50 meV left. The size correction (after Kumagai and Oba) uses a static permittivity of 40 to 136 by axis.", "Only the nearest neighbours are listed, so longer bonds may be left out.", "A shallow level's depth isn't the hybrid's own, since the model takes its mass and permittivity from the study in r²SCAN.", "The remaining notes are on the crystal's structure and ground state.", "The ground state's two gaps alone don't show whether spin–orbit coupling has inverted the bands.", "r²SCAN puts Cu's and Ag's filled d levels too high, so such a compound's gap is typically 0.6 to 1.1 eV too narrow, and can close.", "With spin–orbit coupling a gap in r²SCAN is usually too narrow, unless the bands are inverted, so it needn't be nearer the real one than the gap without."], "caution": "Some of these results are doubtful; see the notes after them.", "values": {"host_band_gap_eV": 1.26, "stable_charges": [0, -1], "transition_levels": [{"charges": "0/-1", "above_valence_band_eV": 0.0, "below_conduction_band_eV": 1.26, "kind": "shallow acceptor"}]}, "structure": {"origin_choice": 2, "cell": {"a": 3.916, "c": 9.035}, "sites": [["Bi", "2c", 0.25, 0.25, 0.3612], ["Cu", "2a", 0.75, 0.25, 0], ["O", "2b", 0.75, 0.25, 0.5], ["Se", "2c", 0.25, 0.25, 0.8276]], "relaxed_in": "r²SCAN", "starting_structure": "a calculated one from the Materials Project"}, "ground_state": {"method": "r²SCAN", "program": "our DFT code", "energy_above_hull_meV_per_atom": 0, "magnetic_order": "none"}, "notes_on_the_results": {"notes": ["VASP then ran DD-RSH-CAM on two of the defect's structures and on the perfect cell, with the atoms held. Those are the states that were stable in r²SCAN or might become so, and the hybrid hasn't tested any other charge. The valence-band top is the perfect cell's highest level, moved by r²SCAN's step from its k-point to the true top, and the gap of 1.3 eV is DD-RSH-CAM's by our DFT code. These values leave out spin–orbit coupling, which narrows the ground state's gap by 0.35 eV. DD-RSH-CAM's share of exact exchange falls from 100% at short range to 8% at long range, which is the inverse of the crystal's electronic permittivity, and is half way between at 0.4 Å. In our tests DD-RSH-CAM gives Cu₂O its measured gap, but makes those of CuCl, CuBr and CuI 0.5 to 0.8 eV too wide.", "As the Fermi level rises through the gap, the defect's charge goes from 0 to −1. (0/−1) is shallow: no deeper state of its hole was found, and a hydrogen-like model with a calculated band mass of 0.61 free-electron masses binds it by under 0.01 eV. No positive state was found to be stable in the gap.", "Counting from the valence-band top, the study from r²SCAN's energies, in HSE06's gap of 1.1 eV, has (0/−1) shallow, under 0.01 eV from the valence-band top by a hydrogen-like model.", "At a charge of −1, it has 4 Bi at 2.26 Å and 4 O at 2.81 Å, where O had 4 Bi at 2.33 Å and 4 O at 2.77 Å.", "In DD-RSH-CAM some of the charge is in a band at a charge of 0, so that state is left out.", "These further numbers aren't settled. A state at a charge of 0 isn't counted, since some of the charge is in a band. If it is counted, then by DD-RSH-CAM's own states, at 0 and −1, (0/−1) lies 0.08 eV above the valence-band top. The energy of so spread a hole depends on the cell. At its one k-point, the perfect crystal's highest filled level lies 0.11 eV below the valence-band top, and the hole gains up to 0.14 eV by exchange with itself."]}, "run_times": {"this_property": ["Our DFT code, r²SCAN DFPT permittivity and Born charges with their ground state (8 atoms, 256 k-points, 1,014-point k-mesh for the density and further k-points of its own for the field's response): 49 s on 16 vCPUs (AMD EPYC).", "Our DFT code, RPA@r²SCAN dielectric matrix at one q-point with its ground state (8 atoms, 4 k-points, 1,244 empty bands, 150 eV screening cutoff): 21 s on 16 vCPUs (Intel Xeon).", "Our DFT code, DD-RSH-CAM single point (8 atoms, 147 k-points): 63 s on 16 vCPUs (Intel Xeon).", "Our DFT code, DD-RSH-CAM's screened stand-in single point with band energies (8 atoms, 147 k-points, bands at 6 k-points): 3.0 min on 16 vCPUs (Intel Xeon).", "Our DFT code, r²SCAN single point (8 atoms, 64 k-points): 7 s on 4 vCPUs (Intel Xeon).", "Our DFT code, r²SCAN single point (8 atoms, 256 k-points): 6 s on 4 vCPUs (Intel Xeon).", "Our DFT code, HSE06 single point with band energies (8 atoms, 147 k-points, bands at 6 k-points): 1.7 min on 16 vCPUs (Intel Xeon).", "Our DFT code, r²SCAN single point with band energies (8 atoms, 128 k-points, bands at 4 k-points): 8 s on 4 vCPUs (Intel Xeon).", "Our DFT code, r²SCAN DFPT Γ-point phonons, permittivity and Born charges with their ground state (8 atoms, 256 k-points, 1,014-point k-mesh for the density and further k-points of its own for the field's response): 2.1 min on 4 vCPUs (AMD EPYC 9R45).", "Our DFT code, r²SCAN DFPT Γ-point phonons with their ground state (8 atoms, 1,152 k-points): 6 s on one H100 GPU.", "pydefect, finite-size charge corrections, 10 runs: 2 to 3 s each on 4 vCPUs (AMD EPYC), summing to 22 s.", "Its runs, timed or not, include those on the perfect crystal, and the semilocal search for the defect's structures."]}}